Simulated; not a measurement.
{"formula": "GaN", "crystal": "GaN", "space_group": "P6_3mc", "property": "how much a point defect lowers the lattice thermal conductivity", "of": {"defect": "Pd on Ga's site", "site": "2b (0.3333, 0.6667, 0)", "charge": 0, "unpaired_electrons": 3, "guest's_distance_from_that_site_in_r²SCAN_Å": 0.01, "masses_amu": {"Pd": 106.4, "Ga": 69.7}, "1e20_per_cm3_as_percent_of_the_atoms": 0.11}, "series": ["Defects on Ga's site in GaN, at a charge of 0, as scatterers of heat", "Pd on Ga's site in GaN, at each charge, as a scatterer of heat", "Pd on Ga's site in different crystals, at a charge of 0, as a scatterer of heat"], "method": {"programs": "VASP 6.6.1 for the forces, phono3py 4.13 for three-phonon scattering and the Boltzmann equation, FourPhonon 1.3 for four-phonon scattering, and our own scripts for the sum over the three lowest branches, isotope scattering (by Tamura's formula), relaxations, force constants and T-matrix", "steps": ["The defect's spin and starting structure were taken from a separate search of ours in VASP, among several structures. By that search's energies in r²SCAN, set against HSE06's band edges, this is its stable charge for Fermi levels from 0.8 to 2.28 eV above the valence-band top, in a gap of 3.21 eV.", "It was relaxed in r²SCAN in supercells of 72 and 192 sites, and from r²SCAN's structure in HSE06 and in PBEsol in 72, each at that method's own lattice constants, with its spin held. Since one k-point can distort a defect in the small supercell, r²SCAN relaxed it there with 3 symmetric ones, and the force that one alone then leaves was taken out of the other two methods' relaxations. Its distances and stretching constants are given for the large supercell in r²SCAN, and for the small one in the other two. ", "In each of those, force constants were calculated for the guest and its first neighbours, and for any far-moved or spin-bearing atoms and their neighbours, by moves of ±0.02 Å, with symmetry used for equivalent atoms. In r²SCAN's small supercell that was done for the nearest 18 atoms, out to about the second neighbours, and every method takes the outer ones' part from there. HSE06 and PBEsol take the change from the small supercell to the large one from r²SCAN. Further out, to about 9 Å, the change in the force constants comes from the defect's strain and the pure crystal's third-order constants.", "Each phonon's rate of scattering is the T-matrix's, which holds to all orders for one defect in an endless crystal (after Mingo and others, 2010). It's averaged over the defect's orientations, multiplied by the concentration, and added to the phonon's other rates. A rate that is given for a frequency is a weighted mean over the phonons within about 12% of it, each scaled to it as the fourth power (or within about 20% and as the square, for the pure crystal's). So near a sharp resonance it can be far from the rate at that very frequency. Mass and bonds interfere, so their separate parts don't add up to the whole. A resonance here is a frequency at which one scattering channel's phase shift rises through an odd multiple of π/2, where that channel scatters as strongly as it can. It may be sharp or very broad, and is counted only if the shift goes on by at least 0.1π before it falls back. The shifts are found with the crystal's spectrum smoothed over about 0.2% of its highest frequency, so a resonance that needs a sharper feature of that spectrum, such as a flat band's edge, isn't counted. In 200 tests on coarser grids of frequencies and wavevectors, 96% gave the same result within 3%. In the others the lowest resonance moved by up to 60%, or was found on only one grid.", "The pure crystal was relaxed in each method, at 0 K and with no thermal expansion. HSE06's was relaxed in r²SCAN with the hybrid's change in the forces and stress added, as found in a supercell of 72 atoms.", "Its harmonic force constants come from moving each atom by ±0.02 Å, in r²SCAN in a supercell of 192 atoms. HSE06's and PBEsol's are those, plus the method's own difference from r²SCAN in 72 atoms. Each supercell has one k-point, away from Γ, and a cutoff of 420 eV. The dipoles' long-range part has VASP's Born charges in PBEsol, and the electronic permittivity in r²SCAN from our DFT code. It's multiplied by 1.05 in HSE06 and 0.91 in PBEsol, as fitted to their distant force constants.", "Its third- and fourth-order constants were fitted to the forces in small, randomly shaken supercells, in r²SCAN and in PBEsol. HSE06 has no fit of its own. It takes r²SCAN's, with the third order multiplied by 0.99, the ratio of the two methods' cubic forces in one shaken supercell.", "The conductivity is the lattice's alone, with three-phonon, four-phonon and natural isotope scattering, and is a mean over directions unless one is named. Relaxation times were summed over a mesh of 10,935 wavevectors, except in the three lowest branches, which our own script summed over 6,000 distinct ones that crowd towards Γ. There the three- and four-phonon rates are interpolated, with the three-phonon ones near Γ calculated on meshes two and four times as fine. For longer waves than were calculated, both are taken to fall as the square of the frequency. What the full solution of the Boltzmann equation adds to the relaxation times' result was taken from a mesh of 2,025 wavevectors, and the tunnelling between branches was added."], "known_error": "This method missed our pass mark against measurements at 300 K. For 11 impurities that give few free carriers, r²SCAN's added thermal resistivity is typically off by a factor of 1.6, either way, where the mark was 1.5. The worst three are off by 2.5 to 3, and the conductivity itself typically by 22%. Of 21 pairs of their samples that differ clearly, 15 are in the right order. A twelfth impurity gave no result. The change in the force constants is cut off beyond the nearest atoms, in every method alike. Against r²SCAN's own forces for a frozen sound wave, on ten dopants, that put the bonds' part of the scattering off by about 10% in the middle of the acoustic band, and by a typical factor of 1.5 (2.7 at worst) at the lowest frequencies tested, either way. Against published calculations of 12 defects, r²SCAN's added resistivity is within 40% for nine. For three shallow dopants it's about two to four times smaller than theirs, which we haven't explained."}, "results": {"r²SCAN": {"mean_conductivity_at_300_K_W_per_m_K": {"pure": 236, "1e17 per cm³": 236, "1e18 per cm³": 231, "1e19 per cm³": 202, "1e20 per cm³": 119, "1e21 per cm³": 47.0}, "defects_per_cm3_that_lower_it_by": {"a tenth": 6.1e+18, "half": 1e+20}, "with_1e20_defects_per_cm3": {"fall_at_300_K_percent": 50, "added_thermal_resistivity_at_300_K_m_K_per_kW": 4.2, "conductivity_at_300_K_with_part_of_the_scattering_W_per_m_K": {"the change of mass alone": 180, "the change of the bonds alone": 145}, "other_conductivities_W_per_m_K": {"across c, at 300 K": {"pure": 234, "with_defects": 117}, "along c, at 300 K": {"pure": 241, "with_defects": 124}, "at 200 K": {"pure": 388, "with_defects": 171}, "at 400 K": {"pure": 169, "with_defects": 94.1}, "at 600 K": {"pure": 106, "with_defects": 67.6}, "with boundaries that limit free paths to 20 nm, at 300 K": {"pure": 21.3, "with_defects": 16.8}, "with boundaries that limit free paths to 100 nm, at 300 K": {"pure": 61.5, "with_defects": 36.7}, "with boundaries that limit free paths to 1000 nm, at 300 K": {"pure": 147, "with_defects": 68.6}}, "below_which_half_of_the_heat_is_carried_by_relaxation_times_at_300_K": {"frequency_THz": {"pure": 3.5}, "free_path_nm": {"pure": 350}}, "mean_scattering_rates_of_phonons_at_300_K_per_ns": {"1 THz": {"by_the_defects": 0.058, "by_their_mass_alone": 0.013, "by_their_bonds_alone": 0.037, "in_the_pure_crystal": 1.3}, "1.5 THz": {"by_the_defects": 0.41, "by_their_mass_alone": 0.073, "by_their_bonds_alone": 0.22, "in_the_pure_crystal": 2.2}, "2 THz": {"by_the_defects": 2.2, "by_their_mass_alone": 0.27, "by_their_bonds_alone": 0.86, "in_the_pure_crystal": 3.9}, "3 THz": {"by_the_defects": 140, "by_their_mass_alone": 2.3, "by_their_bonds_alone": 13, "in_the_pure_crystal": 12}, "4 THz": {"by_the_defects": 55, "by_their_mass_alone": 19, "by_their_bonds_alone": 90, "in_the_pure_crystal": 30}, "6 THz": {"by_the_defects": 47, "by_their_mass_alone": 16, "by_their_bonds_alone": 42, "in_the_pure_crystal": 27}}}, "lowest_resonance": {"frequency_THz": 3.2}, "the_guest's_neighbours": [{"to": "4 N", "distance_Å": 2.1, "stretching_constant_eV_per_Å2": 6.3}], "Ga's_neighbours_in_the_pure_crystal": [{"to": "4 N", "distance_Å": 1.95, "stretching_constant_eV_per_Å2": 8.2}], "principal_stiffnesses_against_moving_that_atom_alone_eV_per_Å2": {"Pd": [11.1, 11.1, 11.4], "Ga in the pure crystal": [18.7, 19.2, 19.2]}}, "HSE06": {"mean_conductivity_at_300_K_W_per_m_K": {"pure": 234, "1e17 per cm³": 234, "1e18 per cm³": 230, "1e19 per cm³": 205, "1e20 per cm³": 126, "1e21 per cm³": 52.4}, "defects_per_cm3_that_lower_it_by": {"a tenth": 7.3e+18, "half": 1.2e+20}, "with_1e20_defects_per_cm3": {"fall_at_300_K_percent": 46, "added_thermal_resistivity_at_300_K_m_K_per_kW": 3.7, "conductivity_at_300_K_with_part_of_the_scattering_W_per_m_K": {"the change of mass alone": 181, "the change of the bonds alone": 155}, "other_conductivities_W_per_m_K": {"across c, at 300 K": {"pure": 235, "with_defects": 125}, "along c, at 300 K": {"pure": 234, "with_defects": 128}, "at 200 K": {"pure": 390, "with_defects": 185}, "at 400 K": {"pure": 167, "with_defects": 98.2}, "at 600 K": {"pure": 104, "with_defects": 69.3}, "with boundaries that limit free paths to 20 nm, at 300 K": {"pure": 21.5, "with_defects": 17.1}, "with boundaries that limit free paths to 100 nm, at 300 K": {"pure": 60.9, "with_defects": 37.2}, "with boundaries that limit free paths to 1000 nm, at 300 K": {"pure": 144, "with_defects": 70.3}}, "below_which_half_of_the_heat_is_carried_by_relaxation_times_at_300_K": {"frequency_THz": {"pure": 3.4}, "free_path_nm": {"pure": 370}}, "mean_scattering_rates_of_phonons_at_300_K_per_ns": {"1 THz": {"by_the_defects": 0.046, "by_their_mass_alone": 0.013, "by_their_bonds_alone": 0.028, "in_the_pure_crystal": 1.2}, "1.5 THz": {"by_the_defects": 0.31, "by_their_mass_alone": 0.07, "by_their_bonds_alone": 0.16, "in_the_pure_crystal": 2.1}, "2 THz": {"by_the_defects": 1.5, "by_their_mass_alone": 0.25, "by_their_bonds_alone": 0.6, "in_the_pure_crystal": 3.9}, "3 THz": {"by_the_defects": 67, "by_their_mass_alone": 2.1, "by_their_bonds_alone": 6.9, "in_the_pure_crystal": 12}, "4 THz": {"by_the_defects": 70, "by_their_mass_alone": 18, "by_their_bonds_alone": 79, "in_the_pure_crystal": 30}, "6 THz": {"by_the_defects": 45, "by_their_mass_alone": 17, "by_their_bonds_alone": 39, "in_the_pure_crystal": 29}}}, "lowest_resonance": {"frequency_THz": 3.4}, "the_guest's_neighbours": [{"to": "4 N", "distance_Å": 2.08, "stretching_constant_eV_per_Å2": 6.7}], "Ga's_neighbours_in_the_pure_crystal": [{"to": "3 N", "distance_Å": 1.94, "stretching_constant_eV_per_Å2": 8.1}, {"to": "1 N", "distance_Å": 1.95, "stretching_constant_eV_per_Å2": 7.6}], "principal_stiffnesses_against_moving_that_atom_alone_eV_per_Å2": {"Pd": [11.9, 11.9, 12.0], "Ga in the pure crystal": [18.4, 19.4, 19.4]}}, "PBEsol": {"mean_conductivity_at_300_K_W_per_m_K": {"pure": 221, "1e17 per cm³": 220, "1e18 per cm³": 216, "1e19 per cm³": 189, "1e20 per cm³": 113, "1e21 per cm³": 45.0}, "defects_per_cm3_that_lower_it_by": {"a tenth": 6.1e+18, "half": 1.1e+20}, "with_1e20_defects_per_cm3": {"fall_at_300_K_percent": 49, "added_thermal_resistivity_at_300_K_m_K_per_kW": 4.3, "conductivity_at_300_K_with_part_of_the_scattering_W_per_m_K": {"the change of mass alone": 171, "the change of the bonds alone": 135}, "other_conductivities_W_per_m_K": {"across c, at 300 K": {"pure": 220, "with_defects": 111}, "along c, at 300 K": {"pure": 223, "with_defects": 117}, "at 200 K": {"pure": 367, "with_defects": 163}, "at 400 K": {"pure": 157, "with_defects": 88.9}, "at 600 K": {"pure": 97.0, "with_defects": 63.0}, "with boundaries that limit free paths to 20 nm, at 300 K": {"pure": 20.6, "with_defects": 16.3}, "with boundaries that limit free paths to 100 nm, at 300 K": {"pure": 58.6, "with_defects": 35.3}, "with boundaries that limit free paths to 1000 nm, at 300 K": {"pure": 138, "with_defects": 65.3}}, "below_which_half_of_the_heat_is_carried_by_relaxation_times_at_300_K": {"frequency_THz": {"pure": 3.4}, "free_path_nm": {"pure": 350}}, "mean_scattering_rates_of_phonons_at_300_K_per_ns": {"1 THz": {"by_the_defects": 0.066, "by_their_mass_alone": 0.014, "by_their_bonds_alone": 0.042, "in_the_pure_crystal": 1.3}, "1.5 THz": {"by_the_defects": 0.49, "by_their_mass_alone": 0.079, "by_their_bonds_alone": 0.25, "in_the_pure_crystal": 2.4}, "2 THz": {"by_the_defects": 3.1, "by_their_mass_alone": 0.29, "by_their_bonds_alone": 1.0, "in_the_pure_crystal": 4.1}, "3 THz": {"by_the_defects": 180, "by_their_mass_alone": 2.6, "by_their_bonds_alone": 26, "in_the_pure_crystal": 13}, "4 THz": {"by_the_defects": 46, "by_their_mass_alone": 22, "by_their_bonds_alone": 71, "in_the_pure_crystal": 33}, "6 THz": {"by_the_defects": 48, "by_their_mass_alone": 15, "by_their_bonds_alone": 44, "in_the_pure_crystal": 29}}}, "lowest_resonance": {"frequency_THz": 3.0}, "the_guest's_neighbours": [{"to": "4 N", "distance_Å": 2.08, "stretching_constant_eV_per_Å2": 6.4}], "Ga's_neighbours_in_the_pure_crystal": [{"to": "4 N", "distance_Å": 1.95, "stretching_constant_eV_per_Å2": 7.9}], "principal_stiffnesses_against_moving_that_atom_alone_eV_per_Å2": {"Pd": [10.4, 10.4, 11.0], "Ga in the pure crystal": [17.7, 18.4, 18.4]}}}, "agreement": "At 300 K, 1e20 of these defects per cm³ lower the mean conductivity by 50% in r²SCAN, 46% in HSE06 and 49% in PBEsol. So the methods agree closely on the added resistivity, whose largest value is 1.18 times the smallest. Beside that of the Ga that it replaces, the guest's mean stiffness is 41% lower in r²SCAN, 37% lower in HSE06 and 42% lower in PBEsol. In every method the change of the bonds alone scatters more than that of mass. The lowest resonance is at 3.2 THz in r²SCAN, 3.4 THz in HSE06 and 3.0 THz in PBEsol.", "structure": {"host": {"cell_in_Å": {"r²SCAN": {"a": 3.189, "c": 5.193}, "HSE06": {"a": 3.184, "c": 5.18}, "PBEsol": {"a": 3.181, "c": 5.182}}, "sites_in_r²SCAN": [["Ga", "2b", 0.3333, 0.6667, 0.0], ["N", "2b", 0.3333, 0.6667, 0.3768]], "starting_structure": "a calculated one from the Materials Project"}, "the_guest's_place_in_r²SCAN_as_fractions_of_the_cell": [0.332, 0.666, 0.0], "nearby_atoms_in_r²SCAN_in_Å_from_the_guest_with_x_along_a_and_y_in_the_plane_of_a_and_b": [["Pd", 0.0, 0.0, 0.0], ["N", 0.0, 0.0, 2.1], ["N", 1.72, -0.99, -0.69], ["N", 0.0, 1.98, -0.69], ["N", -1.72, -0.99, -0.69], ["Ga", 1.61, -0.93, 2.61], ["Ga", 1.61, -0.93, -2.62], ["Ga", -1.61, 2.78, 0.0], ["Ga", 0.0, 1.86, 2.61], ["Ga", 0.0, 1.86, -2.62], ["Ga", 1.61, -2.78, 0.0], ["Ga", 3.21, 0.01, 0.0], ["Ga", 1.61, 2.78, 0.0], ["Ga", -3.21, 0.01, 0.0], ["Ga", -1.61, -0.93, 2.61], ["Ga", -1.61, -0.93, -2.63], ["Ga", -1.6, -2.78, 0.0], ["N", 0.0, 0.0, -3.23]]}, "notes": {"on all the methods": ["These values are for this defect alone, spread at random, with no clusters or precipitates. The higher concentrations may be far more than the crystal can dissolve.", "Scattering by the defect's spin, or by its hopping between equivalent distortions, is left out.", "Spin–orbit coupling is left out.", "In r²SCAN, the added resistivity at 1e20 per cm³ changes by 1.7% without the finest mesh of wavevectors, by relaxation times, and by 1.2% if the second neighbours' own force constants come from the strain alone.", "The pure crystal's own force constants and scattering rates were calculated once beforehand, in 599 core-hours, which the runs below leave out."]}, "run_times": ["r²SCAN relaxation in VASP, 2 runs (72 to 192 atoms): 1,130 to 3,757 s each on 32 vCPUs (AMD EPYC, Intel Xeon).", "r²SCAN relaxation in VASP (72 atoms): 416 s on 16 vCPUs (Intel Xeon).", "r²SCAN force constants in VASP, 7 runs (72 atoms): 949 to 1,574 s each on 16 vCPUs (AMD EPYC, Intel Xeon).", "the change in the force constants, and the supercell's stability, 4 runs: 2 to 3 s each on 4 vCPUs (AMD EPYC, Intel Xeon).", "r²SCAN force constants in VASP, 3 runs (192 atoms): 5,137 to 8,698 s each on 32 vCPUs (AMD EPYC, Intel Xeon).", "the T-matrix, and the Boltzmann equation in phono3py, 3 runs: 195 to 278 s each on 16 vCPUs (AMD EPYC, Intel Xeon).", "the scattering's phase shifts, for any resonances, 3 runs: 63 to 86 s each on 16 vCPUs (AMD EPYC, Intel Xeon).", "HSE06 relaxation in VASP (72 atoms): 1,506 s on 32 vCPUs (AMD EPYC).", "HSE06 single point, with the orbitals' phases, in VASP (72 atoms): 939 s on 32 vCPUs (AMD EPYC).", "HSE06 force constants in VASP, 3 runs (72 atoms): 2,825 to 3,641 s each on 32 vCPUs (AMD EPYC, Intel Xeon).", "PBEsol relaxation in VASP (72 atoms): 487 s on 16 vCPUs (AMD EPYC).", "PBEsol force constants in VASP (72 atoms): 1,147 s on 16 vCPUs (Intel Xeon)."]}